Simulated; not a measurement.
{"formula": "MgZr2F10", "space_group": "C2/c", "property": "refractive index and optical absorption", "method": {"name": "r²SCAN by independent particles, moved to HSE06's gap, without excitons, local fields, phonons or spin–orbit coupling", "program": "dft", "known_error": "In our tests on 54 crystals with direct gaps over 1.2 eV, it missed the refractive index measured below the gap by 3% on average, while Abbe numbers were about a quarter too high, and absorption near the edge was often only half the measured."}, "notes": ["The onsets rest on HSE06's gap, which is too narrow in such halides, and leave out excitons, which lower a real edge and so take back part of that error. In our tests on five, that gap lay from 1.5 eV under the measured edge of absorption to 0.3 above it.", "The remaining notes are on the crystal's structure and ground state.", "The gap of a halide in r²SCAN is typically 25 to 35% too narrow, by our tests."], "values": {"refractive_index_at_long_wavelengths": 1.5, "electronic_permittivity": 2.26, "refractive_index_at_589_nm": 1.51, "refractive_index_at_589_nm_by_polarisation": {"at 3° from a": 1.5, "nearly perpendicular to the ab plane": 1.51, "along b": 1.53}, "birefringence_at_long_wavelengths": 0.025, "birefringence_at_589_nm": 0.026, "abbe_number": 79, "onset_of_direct_absorption_at_1_per_μm_eV": 8.44, "onset_above_band_gap_eV": 0.2, "onset_of_direct_absorption_at_10_per_μm_eV": 8.78, "direct_absorption_at_589_nm_per_μm": 0, "efficiency_of_an_ideal_solar_cell_0.5_μm_thick_by_direct_absorption_percent": 0.0}, "structure": {"cell": {"a": 5.231, "b": 15.962, "c": 8.64, "beta": 107.22}, "sites": [["Mg", "4e", 0, 0.0581, 0.25], ["Zr", "8f", 0.1744, 0.353, 0.0574], ["F", "4e", 0, 0.3384, 0.25], ["F", "4e", 0, 0.8162, 0.25], ["F", "8f", 0.0898, 0.2237, 0.0562], ["F", "8f", 0.1707, 0.0727, 0.0814], ["F", "8f", 0.1826, 0.3712, 0.6022], ["F", "8f", 0.2394, 0.4637, 0.1743]], "relaxed_in": "r²SCAN", "starting_structure": "a guess, made by putting other elements into another crystal's structure, and relaxing or resizing it with learned potentials"}, "ground_state": {"method": "r²SCAN", "program": "dft", "energy_above_hull_meV_per_atom": 43, "magnetic_order": "none"}, "notes_on_the_results": {"notes": ["Every transition is moved up by 1.57 eV, which makes the least direct gap 8.25 eV, as in HSE06. That is also its band gap, to within 0.02 eV.", "The transition across r²SCAN's least direct gap, at Γ, is forbidden or nearly so: its Kane energy 2|p|²/m is under 0.01 eV. The first transition at that point whose mean Kane energy is 1 eV or more lies 0.93 eV higher.", "Some polarisation reaches 1 per μm at 8.36 eV, and at 8.63 eV all of them do, a spread of 0.27 eV. The first polarisation lies at 39° from a and the last along b, 90° apart. In between, the strongest absorption falls back to 1.6 per μm, at 8.56 eV.", "Up to 15 eV, the mean ε₂, smoothed by 0.1 eV, has peaks of 2.1 at 10.2 eV and 3.0 at 12.9 eV."]}, "run_times": {"this_property": ["HSE06 single point with band energies (26 atoms, 20 k-points, bands at 5 k-points): 25 s on 16 vCPUs (AMD EPYC).", "r²SCAN single point with independent-particle optics (26 atoms, 48 k-points, 12-point k-mesh for the optics, 210 bands, k·p interpolation between the k-points): 92 s on 4 vCPUs (AMD EPYC).", "r²SCAN single point with independent-particle optics (26 atoms, 48 k-points, 1 k-point for the optics, 77 empty bands): 35 s on 4 vCPUs (AMD EPYC).", "Together these used 15 vCPU-minutes."]}}